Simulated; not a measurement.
{"formula": "CaLaPd5Ga2", "space_group": "P4/mmm", "property": "plasma frequency and Fermi velocity", "method": {"name": "r²SCAN", "program": "The DFT code and BoltzTraP2 26.3.1", "known_error": "In our tests on 28 metals, its plasma frequencies missed the measured ones by 13% in the median and were mostly too high, most of all in the magnets Fe and FeSn, at 1.7 and 2.6 times the measured."}, "notes": ["BoltzTraP2 interpolated the bands from 312 irreducible k-points. The sums over the Fermi surface are at 300 K, without spin–orbit coupling. The plasma frequency is Drude's, unscreened. All electrons are taken to have one mean free path λ, which isn't calculated. Correlations that make electrons heavier are left out."], "structure": {"cell": {"a": 4.242, "c": 9.35}, "sites": [["Ca", "1a", 0, 0, 0], ["La", "1b", 0, 0, 0.5], ["Pd", "1d", 0.5, 0.5, 0.5], ["Pd", "4i", 0, 0.5, 0.273], ["Ga", "2h", 0.5, 0.5, 0.1364]], "relaxed_in": "r²SCAN", "starting_structure": "a calculated one from the Alexandria database"}, "values": {"plasma_frequency_eV": 4.13, "rms_fermi_velocity_1e5_m_per_s": 6.22, "resistivity_times_mean_free_path_1e-16_ohm_m2": 19.8, "lowest_plasma_frequency_eV": 3.84, "highest_plasma_frequency_eV": 4.26, "resistivity_times_mean_free_path_along_best_axis_1e-16_ohm_m2": 18.1, "resistivity_times_mean_free_path_along_worst_axis_1e-16_ohm_m2": 24.2}, "ground_state": {"method": "r²SCAN", "program": "dft", "energy_above_hull_meV_per_atom": 46, "magnetic_order": "none"}, "notes_on_the_results": {"notes": ["The plasma frequency is 4.26 eV in the ab plane and 3.84 along c, with a root mean square of 4.13. On their own k-mesh, these sums have 0.32 states per eV and atom at the Fermi level.", "The resistivity times λ is 18.1 × 10⁻¹⁶ Ω m² in the ab plane and 24.2 along c, with a harmonic mean of 19.8."]}, "run_times": {"this_property": ["r²SCAN single point with band energies (9 atoms, 294 k-points, bands at 56 k-points): 20 s on 4 vCPUs (AMD EPYC).", "r²SCAN single point with band energies, 4 runs (9 atoms, 294 k-points): from 8 s (bands at 126 k-points) to 17 s (bands at 320 k-points) on 16 vCPUs (AMD EPYC), summing to 48 s.", "BoltzTraP2, band interpolation and Boltzmann transport, 3 runs (9 atoms, 5 bands): from 8 s (126 irreducible k-points) to 12 s (312 irreducible k-points) on 4 vCPUs (AMD EPYC), summing to 29 s.", "Together these used 16 vCPU-minutes."]}}